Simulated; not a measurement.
{"what": "the Hf 4f and O 1s XPS lines at a defect", "defect": "a vacancy of O", "place": "5.9 Å into the monoclinic HfO₂ from interface 1, monoclinic HfO₂(001) under amorphous SiO₂", "stack": "monoclinic HfO₂(001) on amorphous SiO₂", "series": ["XPS lines: the O vacancy in a stack of monoclinic HfO₂(001) on amorphous SiO₂, by its depth at interface 1, monoclinic HfO₂(001) under amorphous SiO₂"], "model": "The clean cell has 267 atoms and is 11.5 × 11.6 Å in the plane. It repeats 13 Å of monoclinic HfO₂ and 14 Å of amorphous SiO₂, with no vacuum. The periodic stack has 13 Å of monoclinic HfO₂(001), at its own lattice, and 14 Å of amorphous SiO₂, with two abrupt interfaces and no hydrogen. The glass was melted and quenched between the crystal's faces, with springs to keep the crystal whole, on the learned potential NEP89, and then annealed on the learned potential PET-MAD, while a restraint kept the layers from polarising along the normal. This one was chosen from 8 that r²SCAN relaxed, by their energies, gaps, built-in fields and odd coordinations. r²SCAN aged it by keeping whichever of 377 local disturbances lowered it, and relaxed its atoms and its period. It is one model of many possible local structures.", "method": "XPS binding energies by ΔSCF in VASP 6.6.1, with plane waves to 420 eV and PAW potentials, in the screened hybrid HSE06, the meta-GGA r²SCAN and the GGA PBEsol, each self-consistent. A binding energy is the total energy with one core electron taken from one atom, less the ground state's, with the atoms held. The valence electrons relax about the hole. The hole is spherical and has no spin, and the other core electrons are frozen, so there are no multiplets, spin–orbit splittings, satellites or widths. The structures were relaxed beforehand in our DFT code's HSE06. The runs have the one k-point (¼, ¼, ¼). The electron leaves the cell, and the hole's periodic images are removed by this study's own solution of Komsa and Pasquarello's model, with the layers' calculated optical permittivities. That leaves a lone hole at its nearest interface, with the thick layer on each side going on for ever, and with any layer of under 8.5 Å between them as it is. No layer has free carriers. The defect has the lowest form that a search found near its site, from starts that were built by rule or proposed by learned potentials. It's named as it was built, and its bonds show what it became. Only a few of the added and near atoms have a hole. Most near ones were picked for a bond to an added atom or for the largest change of their potential in our DFT code, so they aren't typical. Each charge has the spin that a search for lower electronic states found in our DFT code, and keeps it with the hole. Of the charges that stayed at the defect, those given are up to three that HSE06 has lowest as the Fermi level crosses the gap of monoclinic HfO₂, with the one at its top, and the neutral one of a bare O vacancy. None under −4 was tried, and those over +4 only for some impurities and added protons. The defect's own images are removed by that model too, with static permittivities, and its cell is lined up with the clean stack at the far atoms. The PAW files are Hf_sv_GW, O and Si_GW. VASP's warning from BRMIX comes once, as a charged cell's run starts from neutral atoms' densities, and is harmless there. Where mixing didn't settle, a run went on by direct minimisation, and any error from FEXCP is that first try's.", "known_errors": "Against measurements, this study's HSE06 values (r²SCAN's at metals) were off on average by 0.32 eV (28.4%) in 55 shifts of atoms at interfaces or defects (with the right sign in 50 of the 51 of 0.3 eV or more), 0.33 eV (12.1%) in 16 shifts between layers (with the right sign in 16 of the 16 of 0.3 eV or more) and 0.42 eV (42% of a typical shift of 1 eV) in 38 lines counted from another element's or from a metal's Fermi level. Our marks are 25% with nine right signs in ten for each of the first two groups, and 0.5 eV for the third. By those, the first misses. Without GeO₂'s values, whose miss led us to change Ge's PAW file, the first group was 0.29 eV (26.6%) off, and the first misses. 49 more measured values have no calculated one. A measured peak's assignment to a bonding is itself often inferred, and some were measured on another shell, as Ga's and Ge's 3d. Of the shifts in the first two groups, O's 12 were 0.50 eV (32.1%) off. As a test of the frozen core, HSE06's shifts between gas molecules were set against all-electron ΔSCF in PySCF: Hf 4f was, on average over 3 shifts, 0.29 eV (21%) too large; O 1s was, on average over 15 shifts, 0.02 eV (1%) off. In r²SCAN, a cell of twice the area moved six shifts in three clean stacks by up to 0.04 eV (4% of a shift of 1 eV), and a 4 × 4 mesh of k-points by up to 0.01. A shift between two layers includes this model's interface dipole. Its error can only be judged from the band offsets, which have the functional's own error too. In our DFT code's HSE06 its barrier for holes from monoclinic HfO₂ into amorphous SiO₂, as a mean over its interfaces, is 0.44 eV (43%) under the median of 2 laboratories' measurements. Over this study's defects the size checks average 0.02, 0.03 and 0.07 eV at charges 0, ±1 and ±2 (about 9, 3 and 6% of the initial-state changes), though far-reaching forms have none. At ±3 and ±4, where few have one, the correction for the defect's images averages 0.4 eV (25%). No higher charge has one, so those are the least sure. ", "notes": ["In HSE06, r²SCAN and PBEsol the hole on Hf23 in charge +1 moves the unpaired electrons among the defect's atoms, which is counted in its screening, though sudden photoemission need not do that.", "An unpaired electron splits the lines of the atoms that it lies on, and the values are of the mean."], "conventions": "A shift is positive where the binding energy is higher, and counts from a layer's mean line in the clean stack: Hf 4f and O 1s from that of the monoclinic HfO₂. A mean line is that of the layer's regular inner atoms, with their mean initial state and the mean screening of up to three of them. A shift's initial-state part is that of the core's Kohn–Sham level in the ground state, and its final-state part is the rest, which comes from how the hole is screened. Each binding energy is calculated as a difference from the same line in a gas, and put on an absolute scale by the measured O 1s at 539.9 eV in H₂O (as given in Huang, J. Chem. Theory Comput., 20, 7990, 2024). A shift uses no measured value. The valence edge of monoclinic HfO₂ is its bulk's, at the layer's middle in the clean stack, in each functional's own bands, and a crystal's includes spin–orbit coupling. Its distance from this cell's last filled level is our DFT code's, with r²SCAN's for PBEsol. A measurement from the Fermi level is higher by that level's height over the edge. An IAO charge is an atom's charge in our DFT code's intrinsic atomic orbitals, in HSE06, without the hole. Atoms keep their numbers in the clean stack. A depth counts from the plane that divides two layers, which an interface's own atoms can lie on either side of. Interface 1 is monoclinic HfO₂(001) under amorphous SiO₂. Interface 2 is monoclinic HfO₂(001) over amorphous SiO₂. Added atoms follow the last. A change is an atom's binding energy with the defect, less its own in the clean stack. Places in Å count from the defect's centre, with z across the layers. A size check is what a cell of twice the area, relaxed again, would add to a line's initial-state part, going by the potential at that atom in our DFT code's HSE06. The values don't include it.", "mean_lines_of_the_clean_stack": [{"line": "Hf 4f", "layer": "monoclinic HfO₂", "inner_atoms": 30, "of_which_a_hole_counts_in_the_mean": 3, "shift_eV": "the zero", "Hf 4f binding energy from the valence edge of monoclinic HfO₂, less that of gaseous HfF₄ from the vacuum, eV": {"HSE06": -11.63, "r²SCAN": -10.85, "PBEsol": -10.58}, "standard_deviation_of_their_initial_state_shifts_in_PBEsol_eV": 0.09, "slope_of_the_layer's_initial_state_shifts_along_z_in_PBEsol_eV_per_nm": 0.04, "part of the line that is screening by the other layers, in the continuum model, eV": 0.05}, {"line": "O 1s", "layer": "monoclinic HfO₂", "inner_atoms": 50, "of_which_a_hole_counts_in_the_mean": 3, "shift_eV": "the zero", "O 1s binding energy from the valence edge of monoclinic HfO₂, eV": {"HSE06": 527.41, "r²SCAN": 528.12, "PBEsol": 528.53}, "standard_deviation_of_their_initial_state_shifts_in_PBEsol_eV": 0.21, "slope_of_the_layer's_initial_state_shifts_along_z_in_PBEsol_eV_per_nm": 0.04, "part of the line that is screening by the other layers, in the continuum model, eV": 0.05}, {"line": "O 1s", "layer": "amorphous SiO₂", "inner_atoms": 38, "of_which_a_hole_counts_in_the_mean": 3, "shift_eV": {"HSE06": 1.82, "r²SCAN": 1.88, "PBEsol": 1.8}, "O 1s binding energy from the valence edge of monoclinic HfO₂, eV": {"HSE06": 529.23, "r²SCAN": 530.0, "PBEsol": 530.33}, "standard_deviation_of_their_initial_state_shifts_in_PBEsol_eV": 0.17, "slope_of_the_layer's_initial_state_shifts_along_z_in_PBEsol_eV_per_nm": 0.07, "part of the line that is screening by the other layers, in the continuum model, eV": -0.1}], "the_same_atoms_in_the_clean_stack": [{"atom": "Hf23", "place": "6.3 Å into the monoclinic HfO₂ from interface 2", "bonds_angstrom": {"O52": 2.053, "O59": 2.06, "O82": 2.092, "O61": 2.136, "O69": 2.139, "O79": 2.261, "O77": 2.309}, "iao_charge": 1.55, "Hf 4f shift, eV": {"HSE06": 0.0, "r²SCAN": 0.0, "PBEsol": 0.0}, "parts_of_PBEsol's_shift_eV": {"initial_state": 0.0, "final_state": 0.0}}, {"atom": "O79", "place": "5.1 Å into the monoclinic HfO₂ from interface 1", "bonds_angstrom": {"Hf38": 2.122, "Hf33": 2.174, "Hf29": 2.229, "Hf23": 2.261}, "iao_charge": -0.8, "O 1s shift, eV": {"HSE06": 0.28, "r²SCAN": 0.26, "PBEsol": 0.26}, "parts_of_PBEsol's_shift_eV": {"initial_state": 0.24, "final_state": 0.02}}], "with_the_defect": [{"charge": "+2", "net_spin_moment_mu_B": 0, "Fermi levels at which our DFT code's HSE06 has it lowest of the charges that stayed at the defect, in eV over the valence edge of monoclinic HfO₂ where that layer comes nearest, in a gap of 5.68 eV": [0.0, 3.56], "place": "5.9 Å into the monoclinic HfO₂ from interface 1", "atoms_with_a_hole": [{"atom": "Hf23", "which": "2.3 Å from the defect's centre", "place": "6.2 Å into the monoclinic HfO₂ from interface 2", "bonds_angstrom": {"O59": 2.033, "O77": 2.042, "O82": 2.058, "O61": 2.095, "O69": 2.12, "O79": 2.155}, "iao_charge": 1.53, "Hf 4f shift, eV": {"HSE06": 0.51, "r²SCAN": 0.48, "PBEsol": 0.44}, "parts_of_PBEsol's_shift_eV": {"initial_state": 0.43, "final_state": 0.01}, "change_eV": {"HSE06": 0.51, "r²SCAN": 0.48, "PBEsol": 0.43}, "parts_of_PBEsol's_change_eV": {"initial_state": 0.43, "final_state": 0.0}, "size_check_eV": 0.03}, {"atom": "O79", "which": "2.1 Å from the defect's centre", "place": "5.2 Å into the monoclinic HfO₂ from interface 1", "bonds_angstrom": {"Hf33": 2.126, "Hf23": 2.155, "Hf38": 2.364, "Hf29": 2.365}, "iao_charge": -0.84, "O 1s shift, eV": {"HSE06": 1.12, "r²SCAN": 1.08, "PBEsol": 0.98}, "parts_of_PBEsol's_shift_eV": {"initial_state": 1.08, "final_state": -0.1}, "change_eV": {"HSE06": 0.84, "r²SCAN": 0.82, "PBEsol": 0.72}, "parts_of_PBEsol's_change_eV": {"initial_state": 0.84, "final_state": -0.12}, "size_check_eV": 0.03}], "near_atoms_angstrom": {"O79": [-1.6, 1.22, 0.7], "Hf27": [1.13, -1.97, -0.35], "Hf33": [-1.13, -0.41, 1.99], "Hf23": [-0.49, 2.08, -0.93], "O89": [0.0, -2.03, 1.48], "O82": [-0.07, 0.73, -2.43], "O92": [0.64, 0.44, 2.49], "O53": [-0.72, -2.39, -1.07], "O59": [1.53, 2.1, -1.1], "O73": [2.59, -0.94, 0.9], "O64": [2.23, -0.79, -1.7], "O70": [-2.68, -1.17, 0.69], "O69": [-2.38, 1.65, -1.8], "Hf36": [2.67, 0.69, 2.26], "O61": [-0.41, 3.55, 0.56], "Hf29": [-3.59, 0.52, -0.37], "O88": [2.27, 2.51, 1.44]}, "PBEsol's initial-state changes of the near atoms' lines, with no hole, eV": {"O79 1s": 0.84, "Hf27 4f": 0.56, "Hf33 4f": 0.5, "Hf23 4f": 0.43, "O89 1s": 0.71, "O82 1s": 0.58, "O92 1s": 0.44, "O53 1s": 0.51, "O59 1s": 0.48, "O73 1s": 0.43, "O64 1s": 0.42, "O70 1s": 0.41, "O69 1s": 0.33, "Hf36 4f": 0.33, "O61 1s": 0.41, "Hf29 4f": 0.44, "O88 1s": 0.25}}, {"charge": "+1", "net_spin_moment_mu_B": 1, "hirshfeld_spins_in_dft's_HSE06": {"Hf23": 0.19, "Hf27": 0.3, "Hf33": 0.23}, "Fermi levels at which our DFT code's HSE06 has it lowest of the charges that stayed at the defect, in eV over the valence edge of monoclinic HfO₂ where that layer comes nearest, in a gap of 5.68 eV": [3.57, 4.04], "place": "5.9 Å into the monoclinic HfO₂ from interface 1", "atoms_with_a_hole": [{"atom": "Hf23", "which": "2.2 Å from the defect's centre", "place": "6.2 Å into the monoclinic HfO₂ from interface 2", "bonds_angstrom": {"O59": 2.043, "O82": 2.069, "O61": 2.112, "O69": 2.127, "O77": 2.13, "O79": 2.172}, "iao_charge": 1.46, "Hf 4f shift, eV": {"HSE06": 0.04, "r²SCAN": 0.03, "PBEsol": 0.07}, "parts_of_PBEsol's_shift_eV": {"initial_state": 0.34, "final_state": -0.27}, "change_eV": {"HSE06": 0.04, "r²SCAN": 0.03, "PBEsol": 0.07}, "parts_of_PBEsol's_change_eV": {"initial_state": 0.33, "final_state": -0.26}, "size_check_eV": 0.01}, {"atom": "O79", "which": "2.3 Å from the defect's centre", "place": "5.2 Å into the monoclinic HfO₂ from interface 1", "bonds_angstrom": {"Hf33": 2.144, "Hf23": 2.172, "Hf38": 2.219, "Hf29": 2.314}, "iao_charge": -0.81, "O 1s shift, eV": {"HSE06": 0.74, "r²SCAN": 0.71, "PBEsol": 0.67}, "parts_of_PBEsol's_shift_eV": {"initial_state": 0.77, "final_state": -0.1}, "change_eV": {"HSE06": 0.46, "r²SCAN": 0.45, "PBEsol": 0.41}, "parts_of_PBEsol's_change_eV": {"initial_state": 0.53, "final_state": -0.12}, "size_check_eV": 0.01}], "near_atoms_angstrom": {"Hf27": [1.04, -1.85, -0.32], "Hf23": [-0.47, 1.97, -0.87], "Hf33": [-1.08, -0.37, 1.9], "O79": [-1.75, 1.32, 0.76], "O89": [-0.02, -2.07, 1.55], "O92": [0.66, 0.45, 2.53], "O82": [-0.07, 0.81, -2.54], "O53": [-0.75, -2.46, -1.06], "O59": [1.55, 2.13, -1.13], "O64": [2.22, -0.76, -1.71], "O73": [2.62, -0.93, 0.92], "O70": [-2.7, -1.16, 0.67], "O69": [-2.36, 1.62, -1.78], "Hf36": [2.67, 0.7, 2.25], "O61": [-0.39, 3.52, 0.56], "Hf29": [-3.61, 0.52, -0.37], "O88": [2.26, 2.53, 1.43]}, "PBEsol's initial-state changes of the near atoms' lines, with no hole, eV": {"Hf27 4f": 0.27, "Hf23 4f": 0.33, "Hf33 4f": 0.17, "O79 1s": 0.53, "O89 1s": 0.37, "O92 1s": 0.27, "O82 1s": 0.33, "O53 1s": 0.28, "O59 1s": 0.25, "O64 1s": 0.22, "O73 1s": 0.22, "O70 1s": 0.21, "O69 1s": 0.18, "Hf36 4f": 0.15, "O61 1s": 0.21, "Hf29 4f": 0.22, "O88 1s": 0.12}}, {"charge": "0", "net_spin_moment_mu_B": 0, "Fermi levels at which our DFT code's HSE06 has it lowest of the charges that stayed at the defect, in eV over the valence edge of monoclinic HfO₂ where that layer comes nearest, in a gap of 5.68 eV": [4.06, 5.43], "place": "5.9 Å into the monoclinic HfO₂ from interface 1", "atoms_with_a_hole": [{"atom": "Hf23", "which": "2.0 Å from the defect's centre", "place": "6.3 Å into the monoclinic HfO₂ from interface 2", "bonds_angstrom": {"O59": 2.05, "O82": 2.07, "O69": 2.144, "O61": 2.148, "O79": 2.184, "O77": 2.392}, "iao_charge": 1.31, "Hf 4f shift, eV": {"HSE06": -0.51, "r²SCAN": -0.49, "PBEsol": -0.37}, "parts_of_PBEsol's_shift_eV": {"initial_state": 0.01, "final_state": -0.38}, "change_eV": {"HSE06": -0.51, "r²SCAN": -0.49, "PBEsol": -0.37}, "parts_of_PBEsol's_change_eV": {"initial_state": 0.01, "final_state": -0.38}, "size_check_eV": 0.0}, {"atom": "O79", "which": "2.4 Å from the defect's centre", "place": "5.1 Å into the monoclinic HfO₂ from interface 1", "bonds_angstrom": {"Hf33": 2.136, "Hf38": 2.15, "Hf23": 2.184, "Hf29": 2.269}, "iao_charge": -0.78, "O 1s shift, eV": {"HSE06": 0.38, "r²SCAN": 0.37, "PBEsol": 0.37}, "parts_of_PBEsol's_shift_eV": {"initial_state": 0.45, "final_state": -0.08}, "change_eV": {"HSE06": 0.1, "r²SCAN": 0.11, "PBEsol": 0.12}, "parts_of_PBEsol's_change_eV": {"initial_state": 0.21, "final_state": -0.09}, "size_check_eV": 0.0}], "near_atoms_angstrom": {"Hf23": [-0.42, 1.78, -0.77], "Hf27": [0.97, -1.75, -0.3], "Hf33": [-1.05, -0.33, 1.84], "O79": [-1.86, 1.36, 0.82], "O89": [-0.04, -2.07, 1.56], "O92": [0.66, 0.43, 2.6], "O82": [-0.05, 0.85, -2.58], "O53": [-0.76, -2.5, -1.06], "O59": [1.56, 2.15, -1.15], "O64": [2.23, -0.73, -1.72], "O73": [2.64, -0.93, 0.93], "O70": [-2.73, -1.17, 0.67], "O69": [-2.32, 1.59, -1.74], "O61": [-0.38, 3.47, 0.55], "Hf36": [2.65, 0.71, 2.24], "Hf29": [-3.61, 0.52, -0.36], "O88": [2.25, 2.53, 1.42]}, "PBEsol's initial-state changes of the near atoms' lines, with no hole, eV": {"Hf23 4f": 0.01, "Hf27 4f": -0.01, "Hf33 4f": -0.26, "O79 1s": 0.21, "O89 1s": 0.11, "O92 1s": 0.09, "O82 1s": 0.12, "O53 1s": 0.06, "O59 1s": 0.06, "O64 1s": 0.04, "O73 1s": 0.03, "O70 1s": 0.0, "O69 1s": 0.0, "O61 1s": -0.01, "Hf36 4f": 0.0, "Hf29 4f": 0.03, "O88 1s": -0.01}}, {"charge": "−2", "net_spin_moment_mu_B": 0, "Fermi levels at which our DFT code's HSE06 has it lowest of the charges that stayed at the defect, in eV over the valence edge of monoclinic HfO₂ where that layer comes nearest, in a gap of 5.68 eV": [5.57, 5.68], "place": "5.9 Å into the monoclinic HfO₂ from interface 1", "atoms_with_a_hole": [{"atom": "Hf23", "which": "1.8 Å from the defect's centre", "place": "6.4 Å into the monoclinic HfO₂ from interface 2", "bonds_angstrom": {"O59": 2.095, "O82": 2.096, "O61": 2.204, "O69": 2.238, "O79": 2.245, "O77": 2.601, "Hf27": 3.565}, "iao_charge": 1.06, "Hf 4f shift, eV": {"HSE06": -2.11, "r²SCAN": -1.94, "PBEsol": -1.59}, "parts_of_PBEsol's_shift_eV": {"initial_state": -0.73, "final_state": -0.86}, "change_eV": {"HSE06": -2.12, "r²SCAN": -1.94, "PBEsol": -1.59}, "parts_of_PBEsol's_change_eV": {"initial_state": -0.73, "final_state": -0.86}, "size_check_eV": -0.03}, {"atom": "O79", "which": "2.6 Å from the defect's centre", "place": "5.1 Å into the monoclinic HfO₂ from interface 1", "bonds_angstrom": {"Hf38": 2.081, "Hf29": 2.14, "Hf33": 2.148, "Hf23": 2.245}, "iao_charge": -0.74, "O 1s shift, eV": {"HSE06": -0.14, "r²SCAN": -0.09, "PBEsol": -0.02}, "parts_of_PBEsol's_shift_eV": {"initial_state": 0.1, "final_state": -0.12}, "change_eV": {"HSE06": -0.42, "r²SCAN": -0.35, "PBEsol": -0.27}, "parts_of_PBEsol's_change_eV": {"initial_state": -0.14, "final_state": -0.13}, "size_check_eV": -0.04}], "near_atoms_angstrom": {"Hf23": [-0.38, 1.66, -0.69], "Hf27": [0.93, -1.63, -0.3], "Hf33": [-1.0, -0.26, 1.73], "O89": [-0.06, -2.04, 1.52], "O79": [-2.0, 1.42, 0.85], "O82": [-0.01, 0.86, -2.59], "O53": [-0.74, -2.58, -1.06], "O64": [2.26, -0.7, -1.72], "O59": [1.59, 2.16, -1.17], "O92": [0.68, 0.19, 2.88], "O73": [2.7, -0.96, 0.96], "O70": [-2.77, -1.23, 0.71], "O69": [-2.33, 1.64, -1.78], "Hf36": [2.49, 0.73, 2.18], "O61": [-0.38, 3.48, 0.56], "Hf29": [-3.51, 0.51, -0.36], "O88": [2.26, 2.58, 1.42]}, "PBEsol's initial-state changes of the near atoms' lines, with no hole, eV": {"Hf23 4f": -0.73, "Hf27 4f": -0.4, "Hf33 4f": -0.84, "O89 1s": -0.22, "O79 1s": -0.14, "O82 1s": -0.2, "O53 1s": -0.35, "O64 1s": -0.29, "O59 1s": -0.33, "O92 1s": -0.36, "O73 1s": -0.37, "O70 1s": -0.36, "O69 1s": -0.39, "Hf36 4f": -0.4, "O61 1s": -0.35, "Hf29 4f": -0.52, "O88 1s": -0.28}}], "agreement_of_the_functionals_on_the_changes": {"margin": 0.1, "all methods": {"on_each_atom's_sign": {"agree": 6, "disagree": 0, "too_close_to_tell": 2}, "on_each_pair's_order": {"agree": 25, "disagree": 0, "too_close_to_tell": 3}}, "r²SCAN against HSE06": {"on_each_atom's_sign": {"agree": 6, "disagree": 0, "too_close_to_tell": 2}, "on_each_pair's_order": {"agree": 25, "disagree": 0, "too_close_to_tell": 3}, "mean_difference": 0.0263, "mean_absolute_difference_as_percent_of_the_mean_size": 7.0, "mean_absolute_difference_in_changes_between_atoms_as_percent_of_their_mean_size": 7.1}, "PBEsol against HSE06": {"on_each_atom's_sign": {"agree": 6, "disagree": 0, "too_close_to_tell": 2}, "on_each_pair's_order": {"agree": 25, "disagree": 0, "too_close_to_tell": 3}, "mean_difference": 0.0775, "mean_absolute_difference_as_percent_of_the_mean_size": 22.4, "mean_absolute_difference_in_changes_between_atoms_as_percent_of_their_mean_size": 22.0}}, "median minutes for one hole on 32 CPUs, with each functional starting from the last one's orbitals": {"PBEsol": 8.1, "r²SCAN": 8.9, "HSE06": 42.0}, "run_times": ["single points of the ground state in VASP, in PBEsol, then r²SCAN, then HSE06, 5 runs (266 to 267 atoms): 4,661 to 9,153 s each on 32 vCPUs (AMD EPYC, Intel Xeon).", "single points with a core hole in VASP, in PBEsol, then r²SCAN, then HSE06, 19 runs (266 to 267 atoms): 2,842 to 8,358 s each on 32 vCPUs (AMD EPYC, Intel Xeon).", "single points with a core hole in VASP, in PBEsol, then r²SCAN (266 atoms): 2,271 s on 32 vCPUs (AMD EPYC)."]}